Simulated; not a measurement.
{"series": "Guests put into the same voids of amorphous Ta₇₅Si₂₅, in which only the guest changes", "guest": "Zr", "host": "amorphous Ta₇₅Si₂₅", "what": "One extra Zr atom, put in turn into each cell's roomiest void and the roomiest that lies 4.5 Å or more from that, and the lowest way that was found out of the place in which it comes to rest. That can be the site of a host atom, which it has pushed away. These are single hops, often uphill or with neighbours moving too, and not a path across the film.", "method": "Plane-wave PAW DFT in our DFT code, in neutral cells at the host's own lattice, with a Gaussian smearing of 0.1 eV and no vibrational terms. r²SCAN relaxed the atoms to about 0.025 eV/Å, and ran climbing-image elastic bands to 0.06, at the one k-point (¼, ¼, ¼) and without the program's default test that a top has only one unstable direction. Its energies are single points with a search for lower electronic states, on a shifted 2×2×2 mesh, with a smooth cutoff centred on 510 eV, and are extrapolated to no smearing. PBEsol and RPBE have the same structures, scaled to the host's volume in that functional, with no relaxation or search of their own, so a very low barrier can come out negative. They start from r²SCAN's state, or for a foreign guest from V to Ni afresh, with a moment on it.", "search": "The learned potential PET-MAD-S 1.6 let the guest fall, up to six times, to any lower state that it found within 2 Å or behind a barrier under 0.3 eV. It then pulled it in up to 16 directions until it rested in a well 2 Å or more away, and relaxed up to six of those paths. r²SCAN ran up to four of the lowest. From r²SCAN's start, another learned potential then made bands to up to 32 points around the guest, and r²SCAN ran up to three of the lowest. Where r²SCAN met a lower start, both searches proposed again from there, for up to six rounds in all. r²SCAN's lowest band from the last start that moves the guest 1.8 Å or more is given, with any that ends in a well preferred. In 2 of the voids a like guest's result pointed to a much lower path or site, so its path, or its whole structure with this guest in its place, was tried too, with more rounds from any lower start. ", "definitions": "The solution energy is the cell's with the guest, less the host's and that of an atom of the guest's element. Where the host relaxed to a lower state once the guest was taken out, that state is the reference (host_settled_by_eV). The barrier is the path's top over its start, and the top over the element is the sum of those two. Any settling of the glass along the path counts in its top and end. An element's reference is its crystal, relaxed in each functional: hexagonal close-packed Zr. A rate is (kT/h) exp(−barrier/kT), with that prefactor assumed, for a guest that is already at the start. It ignores the hop back, and so is no rate of diffusion. Neighbours lie within 0.45 Å of the sum of the two covalent radii. Charges and volumes are Bader's, and are null where the program warned of unstable basins at or beside the guest, and for Be, whose charges proved erratic. Moments are Hirshfeld's, and in a host that is otherwise no magnet a small one on the cell alone may be an artefact. atoms_near lists those within 3.6 Å of the guest, by their x, y and z from it in Å. band is at the one k-point, and gives each image's distance of the guest from its start in Å, and its energy in eV. Of the other bands, an unfinished one was usually stopped as too high, so its top is no saddle, and one to no well ends under 0.05 eV below its top. band's_warnings are the program's own codes. estimated_change_at_a_relaxed_volume_eV comes from the pressures and the bulk modulus, and isn't included in any value.", "lab_check": "This missed its check. It rests on three loose measurements of Cu's activation energy, with a mark of 25% on average. The last probably includes the energy of solution, and our mean top over the element is 58% under it. We found no value that we could use for amorphous Ta–N, Ta–Si–N, Ti–Si–N, W–N or a carbide. In 32 scored cases in metallic glasses the same barrier was on average 53% off, and too low in all. So these single hops' barriers and rates shouldn't be taken for those of long-range diffusion. No solution energy was checked.", "known_errors": "Sites differ, so in nitrides and carbides a case's mean solution energy has a standard error of about 0.24 eV (34% of its typical size), and its mean barrier one of 0.23 eV (18%). In other hosts those are 0.16 eV (26%) and 0.18 eV (16%). A missed path leaves a barrier too high, and a missed site leaves a solution energy too high and usually its barrier too low. A settling of the glass that no run exposed counts as binding, and leaves a solution energy too low. The later rounds of the search lowered the first round's top by over 0.1 eV in 161 of 791 voids. In 5% of hops the motion across the top is chiefly the host's, so the barrier of the guest's own step may differ. In 15 cases, a search twice as hard from another seed moved 90 solution energies by a mean of 0.24 eV (31% of their mean size): 22 down and 14 up by over 0.1 eV, and at worst by 2.0. It moved 88 barriers by a mean of 0.29 eV (22% of their mean size): 22 down and 24 up by over 0.1 eV, and at worst by 2.5. It moved those 15 cases' mean barriers by a mean of 0.16 eV (12% of their mean size). Going from the one k-point to the mesh moved 1309 barriers of voids and vacancies by a mean of 0.05 eV (5% of their mean size), and a 3×3×3 mesh then moved 16 voids' barriers by a mean of 0.02 eV (1% of their mean size). VASP's r²SCAN, on the same structures, differed from 23 barriers by a mean of 0.005 eV (0.5% of their mean size). The test of a top's order left 13 voids' barriers unchanged, 12 of them in metallic glasses. Three more, in trial cells of nitrides, gave no comparison, as the repeat found a lower start. No larger cell was tried.", "the_host": {"cells": "3 periodic cells with no surface, chosen from four or five for a low energy and no strong Bragg peak, though so small a cell can be partly ordered or demixed. Learned potentials quenched them from the melt (NEP89, under 1 GPa, at about 4 and 60 K/ps). The learned PET-MAD-S 1.6 annealed each briefly and kept whichever of 770 or more local disturbances, swaps of unlike atoms among them, lowered it, and r²SCAN relaxed it to about zero stress. Such a glass can still settle further, and a deposited film can be more porous, less pure or crystalline.", "atoms_in_a_cell": {"Si": 25, "Ta": 75}, "in_r²SCAN_without_spin": {"density_g_cm3": 13.92, "one_cell's_rough_bulk_modulus_GPa": 210, "states_at_the_Fermi_level_per_eV_and_atom": 0.59, "mean_Bader_charges_e": {"Si": -1.31, "Ta": 0.44}}}, "over_the_voids": {"solution_energy_eV": {"count": 6, "mean": {"r²SCAN": 1.63, "PBEsol": 1.5, "RPBE": 1.49}, "r²SCAN's_range": [1.18, 1.95], "r²SCAN's_standard_error": 0.12, "methods'_agreement_beyond_0.05_eV": {"on_each_member's_sign": {"agree": 6, "disagree": 0}, "on_each_pair's_order": {"agree": 13, "disagree": 0, "too_close_to_tell": 2}}}, "barrier_eV": {"count": 6, "mean": {"r²SCAN": 2.09, "PBEsol": 2.03, "RPBE": 1.93}, "r²SCAN's_range": [1.32, 3.47], "r²SCAN's_standard_error": 0.33, "methods'_agreement_beyond_0.05_eV": {"on_each_member's_sign": {"agree": 6, "disagree": 0}, "on_each_pair's_order": {"agree": 14, "disagree": 0, "too_close_to_tell": 1}}}, "top_over_the_element_eV": {"count": 6, "mean": {"r²SCAN": 3.72, "PBEsol": 3.53, "RPBE": 3.42}, "r²SCAN's_range": [2.89, 4.66], "r²SCAN's_standard_error": 0.29, "methods'_agreement_beyond_0.05_eV": {"on_each_member's_sign": {"agree": 6, "disagree": 0}, "on_each_pair's_order": {"agree": 15, "disagree": 0}}}}, "voids": [{"cell": 1, "solution_energy_eV": {"r²SCAN": 1.94, "PBEsol": 1.72, "RPBE": 1.81}, "barrier_eV": {"r²SCAN": 1.32, "PBEsol": 1.21, "RPBE": 1.18}, "top_over_the_element_eV": {"r²SCAN": 3.25, "PBEsol": 2.93, "RPBE": 3.0}, "end_over_start_eV": {"r²SCAN": -0.29, "PBEsol": -0.23, "RPBE": -0.34}, "log10_of_the_hop's_rate_per_s": {"100 °C": {"r²SCAN": -4.9, "PBEsol": -3.5, "RPBE": -3.1, "spread": 1.8}, "400 °C": {"r²SCAN": 3.3, "PBEsol": 4.1, "RPBE": 4.3, "spread": 1.0}}, "in_r²SCAN": {"start's_distance_from_the_void_Å": 1.4, "at_the_start": {"neighbours": {"Si": {"count": 3, "shortest_Å": 2.53, "mean_Å": 2.84}, "Ta": {"count": 12, "shortest_Å": 2.58, "mean_Å": 3.17}}, "charge_e": 0.84, "volume_Å³": 14.4, "moment_μB": 0.0, "atoms_near": "Si -0.74 1.38 -1.98; Ta 1.85 -1.18 1.37; Ta -0.42 2.52 0.77; Ta -0.14 -2.55 -0.85; Si 2.19 1.56 0.94; Ta -1.12 -1.85 1.88; Ta 1.12 -0.45 -2.72; Ta -2.91 0.94 -0.24; Si -2.51 -1.86 -0.44; Ta 1.61 2.51 -1.45; Ta 0.88 1.32 3.04; Ta -1.77 -0.82 -2.83; Ta -2.01 0.96 2.83"}, "host_atoms_displaced_over_1_Å_at_the_start": {"Ta": 1}, "rise_in_the_cell's_pressure_on_insertion_GPa": 2.78, "estimated_change_at_a_relaxed_volume_eV": {"solution_energy": -0.2, "barrier": -0.03}, "at_the_top": {"neighbours": {"Si": {"count": 2, "shortest_Å": 2.83, "mean_Å": 3.04}, "Ta": {"count": 10, "shortest_Å": 2.59, "mean_Å": 2.98}}, "charge_e": 0.7, "volume_Å³": 15.5, "moment_μB": 0.0, "atoms_near": "Ta -0.88 1.78 1.67; Ta -0.20 -2.60 0.01; Ta 0.86 2.57 -0.62; Si -1.56 -1.24 -2.01; Ta 2.77 -0.40 -0.51; Ta -1.93 1.43 -1.76; Ta 0.88 -1.61 -2.36; Ta 0.87 -0.25 3.06; Ta -3.16 -0.52 -0.08; Ta -1.72 -1.01 2.53; Si 0.56 1.27 -2.93; Ta 2.11 1.98 1.77; Si 2.11 -2.33 1.55"}, "moving_most_across_the_top": "Ta, 3.2 Å from the guest", "at_the_end": {"neighbours": {"Si": {"count": 2, "shortest_Å": 2.94, "mean_Å": 3.0}, "Ta": {"count": 11, "shortest_Å": 2.71, "mean_Å": 3.09}}, "charge_e": 0.98, "volume_Å³": 15.2, "moment_μB": 0.0}, "jump_Å": 2.27, "neighbours_left_behind": 7, "other_atoms_that_moved_over_1_Å": ["Ta 2.1", "Ta 1.6", "Si 1.1", "Si 1.1", "Ta 1.0"], "band": [[0.0, 0.0], [0.3, 0.23], [0.8, 0.57], [1.2, 1.0], [1.6, 1.15], [1.8, 1.2], [1.9, 1.3], [2.1, 0.96], [2.3, 0.58], [2.3, -0.13], [2.3, -0.44]], "other_bands'_tops_eV": ["1.55", "1.84", "1.54 (unfinished)", "1.70 (unfinished)", "1.82 (unfinished)", "1.82 (unfinished)"], "moved_with_spin": false, "rise_in_the_cell's_pressure_from_start_to_top_GPa": 0.21}}, {"cell": 1, "solution_energy_eV": {"r²SCAN": 1.44, "PBEsol": 1.29, "RPBE": 1.24}, "barrier_eV": {"r²SCAN": 1.46, "PBEsol": 1.34, "RPBE": 1.33}, "top_over_the_element_eV": {"r²SCAN": 2.89, "PBEsol": 2.64, "RPBE": 2.57}, "end_over_start_eV": {"r²SCAN": 1.13, "PBEsol": 1.08, "RPBE": 1.05}, "log10_of_the_hop's_rate_per_s": {"100 °C": {"r²SCAN": -6.8, "PBEsol": -5.2, "RPBE": -5.1, "spread": 1.7}, "400 °C": {"r²SCAN": 2.2, "PBEsol": 3.1, "RPBE": 3.2, "spread": 1.0}}, "in_r²SCAN": {"start's_distance_from_the_void_Å": 0.7, "at_the_start": {"neighbours": {"Si": {"count": 5, "shortest_Å": 2.63, "mean_Å": 2.76}, "Ta": {"count": 10, "shortest_Å": 2.76, "mean_Å": 3.2}}, "charge_e": 1.18, "volume_Å³": 13.6, "moment_μB": 0.0, "atoms_near": "Si 1.10 0.14 2.39; Si -2.43 -0.33 0.97; Ta 0.40 2.49 1.11; Ta -0.49 -1.12 -2.49; Si 0.38 -2.71 -0.61; Si -2.33 0.28 -1.58; Ta 2.38 -0.95 -1.29; Si 1.93 1.68 -1.31; Ta -0.65 -2.37 1.80; Ta -0.54 2.29 -2.12; Ta -2.32 2.19 0.14; Ta 3.06 1.17 0.97; Ta -1.46 -0.03 3.27"}, "host_atoms_displaced_over_1_Å_at_the_start": {"Ta": 1}, "rise_in_the_cell's_pressure_on_insertion_GPa": 3.04, "estimated_change_at_a_relaxed_volume_eV": {"solution_energy": -0.24, "barrier": 0.01}, "at_the_top": {"neighbours": {"Si": {"count": 3, "shortest_Å": 2.48, "mean_Å": 2.54}, "Ta": {"count": 10, "shortest_Å": 2.71, "mean_Å": 3.09}}, "charge_e": 0.99, "volume_Å³": 13.7, "moment_μB": 0.0, "atoms_near": "Si 0.11 -1.58 -1.91; Si 1.28 1.58 1.54; Si -2.17 1.31 -0.46; Ta -1.32 -2.29 0.60; Ta -1.42 1.39 2.05; Ta 0.97 -0.77 2.58; Ta 2.07 0.63 -1.93; Ta 0.10 2.98 -0.45; Ta -0.68 0.69 -2.97; Ta 3.09 -0.39 0.63; Ta -2.59 -1.13 -1.59; Ta 1.43 -2.95 -0.10"}, "moving_most_across_the_top": "Ta, 2.7 Å from the guest", "at_the_end": {"neighbours": {"Si": {"count": 3, "shortest_Å": 2.52, "mean_Å": 2.59}, "Ta": {"count": 12, "shortest_Å": 2.77, "mean_Å": 3.24}}, "charge_e": 1.21, "volume_Å³": 13.9, "moment_μB": 0.0}, "jump_Å": 2.46, "neighbours_left_behind": 5, "other_atoms_that_moved_over_1_Å": ["Ta 2.2", "Ta 1.3", "Si 1.2", "Ta 1.0"], "band": [[0.0, 0.0], [0.1, 0.09], [0.5, 0.5], [0.9, 0.85], [1.4, 0.92], [1.5, 0.85], [1.6, 1.34], [1.8, 1.53], [2.1, 1.42], [2.3, 1.36], [2.5, 1.22]], "other_bands'_tops_eV": ["2.25", "3.13 (unfinished)", "3.23 (unfinished)", "3.61 (unfinished)", "3.79 (unfinished)"], "moved_with_spin": false, "rise_in_the_cell's_pressure_from_start_to_top_GPa": -0.06}}, {"cell": 2, "took_the_site_of_a_host_atom": "Si", "solution_energy_eV": {"r²SCAN": 1.54, "PBEsol": 1.45, "RPBE": 1.43}, "barrier_eV": {"PBEsol": 1.76, "RPBE": 1.64}, "top_over_the_element_eV": {"PBEsol": 3.22, "RPBE": 3.07}, "end_over_start_eV": {"PBEsol": 0.37, "RPBE": 0.37}, "log10_of_the_hop's_rate_per_s": {"100 °C": {"r²SCAN": -11.3, "PBEsol": -10.9, "RPBE": -9.2, "spread": 2.1}, "400 °C": {"r²SCAN": -0.3, "PBEsol": -0.1, "RPBE": 0.9, "spread": 1.2}}, "in_r²SCAN": {"start's_distance_from_the_void_Å": 1.6, "at_the_start": {"neighbours": {"Si": {"count": 3, "shortest_Å": 2.73, "mean_Å": 2.8}, "Ta": {"count": 11, "shortest_Å": 2.67, "mean_Å": 3.15}}, "charge_e": 0.92, "volume_Å³": 14.7, "moment_μB": 0.0, "atoms_near": "Ta -2.24 1.12 0.93; Ta 1.68 -1.94 0.81; Si 1.03 2.44 -0.65; Si 0.70 -1.69 -2.04; Ta -1.52 -0.07 -2.43; Si -2.68 -1.15 -0.37; Ta 1.26 0.91 -2.52; Ta 0.27 0.14 2.98; Ta 2.72 1.17 0.82; Ta -1.52 -1.89 1.88; Ta 0.36 2.79 1.73; Ta -1.31 2.86 -1.33"}, "host_atoms_displaced_over_1_Å_at_the_start": {"Si": 1}, "rise_in_the_cell's_pressure_on_insertion_GPa": 2.71, "estimated_change_at_a_relaxed_volume_eV": {"solution_energy": -0.19, "barrier": -0.08}, "at_the_top": {"neighbours": {"Si": {"count": 4, "shortest_Å": 2.49, "mean_Å": 2.66}, "Ta": {"count": 9, "shortest_Å": 2.77, "mean_Å": 3.08}}, "charge_e": 0.99, "volume_Å³": 13.8, "moment_μB": 0.0}, "moving_most_across_the_top": "Si, 2.5 Å from the guest", "at_the_end": {"neighbours": {"Si": {"count": 3, "shortest_Å": 2.63, "mean_Å": 2.9}, "Ta": {"count": 11, "shortest_Å": 2.77, "mean_Å": 3.22}}, "charge_e": 1.09, "volume_Å³": 15.2, "moment_μB": 0.0}, "jump_Å": 1.96, "neighbours_left_behind": 4, "other_atoms_that_moved_over_1_Å": ["Si 3.0", "Si 2.8", "Ta 2.1"], "band": [[0.0, 0.0], [0.5, 0.67], [1.1, 1.2], [1.4, 0.7], [1.7, 0.5], [1.9, 0.55], [1.8, 1.29], [1.8, 1.76], [1.9, 1.21], [2.0, 0.57], [2.0, 0.34]], "other_bands'_tops_eV": ["1.76", "3.60", "3.80 (unfinished)", "4.49 (unfinished)", "5.06 (unfinished)", "5.45 (unfinished)"], "moved_with_spin": false, "rise_in_the_cell's_pressure_from_start_to_top_GPa": 0.53}}, {"cell": 2, "took_the_site_of_a_host_atom": "Ta", "solution_energy_eV": {"r²SCAN": 1.18, "PBEsol": 1.19, "RPBE": 1.1}, "barrier_eV": {"r²SCAN": 3.47, "PBEsol": 3.42, "RPBE": 3.3}, "top_over_the_element_eV": {"r²SCAN": 4.66, "PBEsol": 4.62, "RPBE": 4.4}, "end_over_start_eV": {"r²SCAN": 2.97, "PBEsol": 2.72, "RPBE": 2.71}, "log10_of_the_hop's_rate_per_s": {"100 °C": {"r²SCAN": -34.0, "PBEsol": -33.3, "RPBE": -31.7, "spread": 2.3}, "400 °C": {"r²SCAN": -12.9, "PBEsol": -12.5, "RPBE": -11.5, "spread": 1.4}}, "in_r²SCAN": {"start's_distance_from_the_void_Å": 2.2, "at_the_start": {"neighbours": {"Si": {"count": 3, "shortest_Å": 2.52, "mean_Å": 2.68}, "Ta": {"count": 11, "shortest_Å": 2.91, "mean_Å": 3.22}}, "charge_e": 1.25, "volume_Å³": 14.5, "moment_μB": 0.0, "atoms_near": "Si 0.02 1.73 -1.84; Si -1.17 0.35 2.45; Si 2.31 0.81 1.32; Ta 0.51 -0.87 -2.73; Ta -1.33 -2.13 1.58; Ta 2.34 -1.92 0.22; Ta 1.16 -1.01 2.65; Ta -1.46 2.73 0.10; Ta -3.06 0.44 0.46; Ta -2.15 -2.07 -1.34; Ta 0.50 2.35 2.28; Ta -2.27 1.17 -2.30; Ta 0.09 -3.41 -0.98"}, "host_atoms_displaced_over_1_Å_at_the_start": {"Si": 1, "Ta": 2}, "rise_in_the_cell's_pressure_on_insertion_GPa": 3.02, "estimated_change_at_a_relaxed_volume_eV": {"solution_energy": -0.24, "barrier": -0.13}, "at_the_top": {"neighbours": {"Si": {"count": 3, "shortest_Å": 2.45, "mean_Å": 2.58}, "Ta": {"count": 11, "shortest_Å": 2.47, "mean_Å": 3.31}}, "charge_e": 1.04, "volume_Å³": 14.5, "moment_μB": 0.0, "atoms_near": "Si -1.81 1.43 -0.83; Ta 1.21 -1.95 0.93; Si 1.19 1.56 1.69; Si 1.62 0.23 -2.16; Ta -0.91 -0.26 -2.71; Ta -0.15 -0.21 2.90; Ta -1.15 -2.89 -0.80; Ta 2.66 1.92 -0.29; Ta 0.32 2.45 -2.30; Ta -2.43 -1.63 1.71; Ta 1.46 -2.62 -1.97"}, "moving_most_across_the_top": "Si, 2.5 Å from the guest", "at_the_end": {"neighbours": {"Si": {"count": 3, "shortest_Å": 2.56, "mean_Å": 2.63}, "Ta": {"count": 11, "shortest_Å": 2.5, "mean_Å": 3.21}}, "charge_e": 1.05, "volume_Å³": 14.3, "moment_μB": 0.0}, "jump_Å": 2.34, "neighbours_left_behind": 7, "other_atoms_that_moved_over_1_Å": ["Si 2.3", "Ta 1.6", "Ta 1.2", "Si 1.2"], "band": [[0.0, 0.0], [0.4, 0.77], [1.0, 2.48], [1.4, 3.47], [1.6, 2.94], [1.2, 1.42], [0.9, 0.52], [1.3, 1.58], [1.9, 2.59], [2.3, 3.0], [2.3, 3.0]], "band's_warnings": ["neb_end_point"], "other_bands'_tops_eV": ["5.05 (unfinished)", "5.67 (unfinished)"], "moved_with_spin": false, "rise_in_the_cell's_pressure_from_start_to_top_GPa": 0.73}}, {"cell": 3, "took_the_site_of_a_host_atom": "Ta", "solution_energy_eV": {"r²SCAN": 1.74, "PBEsol": 1.66, "RPBE": 1.58}, "barrier_eV": {"r²SCAN": 1.93, "RPBE": 1.75}, "top_over_the_element_eV": {"r²SCAN": 3.67, "PBEsol": 3.44}, "end_over_start_eV": {"r²SCAN": 1.38, "PBEsol": 1.41, "RPBE": 1.32}, "log10_of_the_hop's_rate_per_s": {"100 °C": {"r²SCAN": -13.2, "PBEsol": -11.3, "RPBE": -10.8, "spread": 2.4}, "400 °C": {"r²SCAN": -1.3, "PBEsol": -0.2, "RPBE": 0.0, "spread": 1.3}}, "in_r²SCAN": {"start's_distance_from_the_void_Å": 1.8, "at_the_start": {"neighbours": {"Si": {"count": 3, "shortest_Å": 2.94, "mean_Å": 3.0}, "Ta": {"count": 13, "shortest_Å": 2.91, "mean_Å": 3.31}}, "charge_e": 1.34, "volume_Å³": 15.6, "moment_μB": 0.0, "atoms_near": "Ta 0.77 -1.19 -2.54; Si 2.40 1.67 0.32; Ta -1.58 0.08 2.48; Ta 0.81 1.42 2.54; Si 0.77 -1.68 2.39; Si -1.97 -2.03 1.08; Ta 1.46 1.73 -2.13; Ta -3.25 0.06 0.24; Ta 3.15 -0.45 -0.90; Ta 1.84 -2.75 0.05; Ta -0.78 -3.11 -0.90; Ta 0.28 3.37 0.64; Ta 2.82 -0.31 2.01; Ta -1.12 1.03 -3.20"}, "host_atoms_displaced_over_1_Å_at_the_start": {"Si": 2, "Ta": 7}, "rise_in_the_cell's_pressure_on_insertion_GPa": 3.47, "estimated_change_at_a_relaxed_volume_eV": {"solution_energy": -0.31, "barrier": -0.03}, "at_the_top": {"neighbours": {"Si": {"count": 3, "shortest_Å": 2.7, "mean_Å": 2.74}, "Ta": {"count": 10, "shortest_Å": 2.67, "mean_Å": 3.13}}, "charge_e": 1.07, "volume_Å³": 14.6, "moment_μB": 0.0, "atoms_near": "Ta -0.05 -2.67 -0.12; Si -2.57 -0.01 -0.84; Si 1.33 -0.88 2.20; Si -1.53 -0.23 2.35; Ta 1.73 -1.36 -1.91; Ta -2.10 1.89 0.87; Ta 0.56 2.88 0.36; Ta 2.69 1.10 0.60; Ta -0.98 -1.33 -2.50; Ta -1.03 1.89 -2.13; Ta 0.41 1.41 2.71"}, "moving_most_across_the_top": "the guest", "at_the_end": {"neighbours": {"Si": {"count": 3, "shortest_Å": 2.69, "mean_Å": 2.76}, "Ta": {"count": 11, "shortest_Å": 2.59, "mean_Å": 3.14}}, "charge_e": 1.15, "volume_Å³": 14.2, "moment_μB": 0.0}, "jump_Å": 2.74, "neighbours_left_behind": 8, "other_atoms_that_moved_over_1_Å": ["Ta 2.8", "Si 2.2", "Si 1.7", "Ta 1.4", "Ta 1.0"], "band": [[0.0, 0.0], [0.1, 0.57], [0.3, 0.6], [0.6, 0.81], [1.0, 0.99], [1.2, 1.18], [1.5, 1.49], [1.9, 1.73], [2.4, 1.96], [2.6, 1.76], [2.7, 1.28]], "moved_with_spin": false, "rise_in_the_cell's_pressure_from_start_to_top_GPa": 0.14}}, {"cell": 3, "took_the_site_of_a_host_atom": "Ta", "solution_energy_eV": {"r²SCAN": 1.95, "PBEsol": 1.69, "RPBE": 1.79}, "barrier_eV": {"r²SCAN": 2.59, "PBEsol": 2.65, "RPBE": 2.4}, "top_over_the_element_eV": {"r²SCAN": 4.54, "PBEsol": 4.34, "RPBE": 4.19}, "end_over_start_eV": {"r²SCAN": 1.81, "PBEsol": 1.96, "RPBE": 1.68}, "log10_of_the_hop's_rate_per_s": {"100 °C": {"r²SCAN": -22.0, "PBEsol": -22.9, "RPBE": -19.5, "spread": 3.4}, "400 °C": {"r²SCAN": -6.2, "PBEsol": -6.7, "RPBE": -4.8, "spread": 1.9}}, "in_r²SCAN": {"start's_distance_from_the_void_Å": 2.1, "at_the_start": {"neighbours": {"Si": {"count": 2, "shortest_Å": 2.54, "mean_Å": 2.57}, "Ta": {"count": 11, "shortest_Å": 2.64, "mean_Å": 3.13}}, "charge_e": 0.99, "volume_Å³": 14.4, "moment_μB": 0.0, "atoms_near": "Si 2.06 1.31 -0.71; Si -2.22 0.58 -1.23; Ta -0.03 -2.42 1.06; Ta -0.66 0.47 2.74; Ta -0.12 2.29 -1.87; Ta 2.78 -1.09 0.29; Ta 1.09 -0.18 -2.80; Ta -1.36 -2.16 -1.64; Ta -2.85 -0.82 0.89; Ta -2.06 2.31 0.59; Ta 0.43 3.05 1.19"}, "host_atoms_displaced_over_1_Å_at_the_start": {"Ta": 1}, "rise_in_the_cell's_pressure_on_insertion_GPa": 2.8, "estimated_change_at_a_relaxed_volume_eV": {"solution_energy": -0.2, "barrier": -0.19}, "at_the_top": {"neighbours": {"Si": {"count": 4, "shortest_Å": 2.8, "mean_Å": 2.93}, "Ta": {"count": 11, "shortest_Å": 2.57, "mean_Å": 3.21}}, "charge_e": 1.02, "volume_Å³": 14.8, "moment_μB": 0.0, "atoms_near": "Ta 0.50 1.10 -2.26; Ta -0.15 -2.36 1.23; Si 0.70 2.37 1.33; Si -1.22 -0.88 -2.45; Si 2.07 -0.98 -1.91; Ta -2.67 -1.11 0.78; Ta 2.74 1.15 -0.62; Si -2.45 1.47 1.08; Ta -0.97 -0.30 2.89; Ta 2.78 -1.52 0.55; Ta -2.42 1.39 -1.63; Ta 2.06 0.46 2.50"}, "moving_most_across_the_top": "Ta, 3.1 Å from the guest", "at_the_end": {"neighbours": {"Si": {"count": 3, "shortest_Å": 2.76, "mean_Å": 2.84}, "Ta": {"count": 10, "shortest_Å": 2.57, "mean_Å": 3.1}}, "charge_e": 0.97, "volume_Å³": 14.9, "moment_μB": 0.0}, "jump_Å": 3.07, "neighbours_left_behind": 7, "other_atoms_that_moved_over_1_Å": ["Ta 2.4", "Ta 1.8", "Ta 1.7", "Ta 1.5", "Si 1.5", "Si 1.0"], "band": [[0.0, 0.0], [0.0, 0.14], [0.1, 0.55], [0.1, 0.65], [0.4, 1.01], [1.4, 1.64], [2.1, 1.76], [2.3, 2.14], [2.7, 2.56], [3.0, 2.17], [3.1, 1.82]], "other_bands'_tops_eV": ["2.96", "3.95 (unfinished)", "5.13 (unfinished)"], "moved_with_spin": false, "rise_in_the_cell's_pressure_from_start_to_top_GPa": 1.11}}], "run_times": ["a search for paths on the learned potential PET-MAD-S 1.6 (101 atoms): 4,612 s on 16 vCPUs (AMD EPYC).", "r²SCAN relaxations and elastic bands in our DFT code, for a guest in a void, 15 runs (101 atoms): 43 to 106 s each on one H100.", "searches for saddles and their ends with a learned potential, and not DFT, 6 runs (101 atoms): 8 to 123 s each on one shared H100.", "a search for paths on the learned potential PET-MAD-S 1.6 (101 atoms): 1,839 s on 4 vCPUs (Intel Xeon).", "searches for lower electronic states, and single points in r²SCAN, PBEsol and RPBE, in our DFT code, 7 runs (100 to 101 atoms): 52 to 158 s each on one H100.", "r²SCAN relaxation of an element's crystal in our DFT code (2 atoms): 12 s on 8 vCPUs (AMD EPYC).", "PBEsol relaxation of an element's crystal in our DFT code (2 atoms): 8 s on 8 vCPUs (AMD EPYC).", "RPBE relaxation of an element's crystal in our DFT code (2 atoms): 9 s on 8 vCPUs (AMD EPYC).", "searches for lower electronic states, and single points in r²SCAN, PBEsol and RPBE, in our DFT code, 2 runs (100 atoms): 44 to 47 s each on one H200."]}